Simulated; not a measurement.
{"formula": "PtS2", "space_group": "R-3m", "property": "point defect", "of": {"defect": "Br on S's site"}, "method": {"name": "r²SCAN+rVV10 supercell at one k-point, searched from several starting structures in PBEsol, corrected for its size, and set against HSE06's band edges", "program": "VASP 6.6.1, with our DFT code for the band edges and the permittivity, and pydefect 0.10.1 for the correction"}, "notes": ["Charges from +1 to −3 were calculated, in a supercell of 48 atoms whose images lie 9.8 Å apart. There, at one mean-value k-point, away from Γ, VASP relaxed 20 defect structures with PBEsol, and then, with r²SCAN+rVV10, the best at each charge that the defect held. A relaxation stops, often at its first step in the second functional, once it is predicted to gain under 4 meV more in the first or 8 meV in the second, and that gain is counted. One that runs out of steps may have up to 50 meV left. The size correction (after Kumagai and Oba) uses a static permittivity of 6.2 to 15.1 by axis.", "Br₂ is taken as no richer than at 1000 K and 1 bar, and all else is at 0 K.", "The remaining notes are on the crystal's structure and ground state.", "The gap in r²SCAN+rVV10 is typically 20 to 30% too narrow, by our tests."], "caution": "Some of these results are doubtful; see the notes after them.", "values": {"host_band_gap_eV": 1.76, "stable_charges": [1, 0, -1], "transition_levels": [{"charges": "+1/0", "above_valence_band_eV": 1.17, "below_conduction_band_eV": 0.59, "kind": "electron localised at the defect"}, {"charges": "0/-1", "above_valence_band_eV": null, "below_conduction_band_eV": null}], "formation_energy_with_fermi_level_at_valence_band_top_eV": {"+1": 0.68, "0": 1.84, "-1": 3.52, "-2": 5.55, "-3": 7.9}, "formation_energy_with_fermi_level_in_mid_gap_eV": 1.56, "growth_for_these_energies": {"favours_the_defect": "most", "chemical_potentials_from_elements_at_0_K_eV": {"Br": -1.08, "S": -0.27}, "in_equilibrium_with": ["Br₂ gas at 1000 K and 1 bar", "solid PtS from the Materials Project"]}, "unpaired_electrons": {"+1": 0, "0": 1, "-1": null}, "capture_of_a_carrier": {"charge_before": 0, "captures": "hole", "zero_phonon_line_eV": 1.16, "relaxation_energy_eV": 0.39, "mean_phonon_energy_meV": 26, "huang_rhys_factor": 14.8, "classical_barrier_to_nonradiative_capture_eV": 0.38, "emission_peak_if_radiative_eV": 0.77, "emission_width_at_300_K_eV": 0.35}}, "structure": {"cell": {"a": 3.529, "c": 16.569}, "sites": [["Pt", "3a", 0, 0, 0], ["S", "6c", 0, 0, 0.2583]], "relaxed_in": "r²SCAN+rVV10", "starting_structure": "a calculated one from the Open Quantum Materials Database"}, "ground_state": {"method": "r²SCAN+rVV10", "program": "our DFT code", "energy_above_hull_meV_per_atom": 9, "magnetic_order": "none"}, "notes_on_the_results": {"notes": ["Aligned by the mean electrostatic potential, HSE06's valence-band top lies 0.34 eV below r²SCAN+rVV10's, and its conduction-band bottom 0.27 eV above r²SCAN+rVV10's, whose gap is 1.14 eV with the supercell's settings. These values leave out spin–orbit coupling, which widens the ground state's gap by 0.02 eV. Unless it is said below, a deep level stays put while those edges move, so its depth changes by that edge's shift.", "At the level (+1/0) the electron is localised on and around one Pt (one with 1 Br and 5 S neighbours). Its energy is taken from the orbital that it fills, in the distorted cell with that orbital empty, since r²SCAN would spread it out, and moves with the conduction-band bottom from r²SCAN to HSE06. The level (0/−1) isn't settled, since if the localised electron comes out too deep, it comes out too near the conduction band. The crossing (+1/−1) doesn't depend on that, and lies 1.42 eV above the valence-band top.", "At a charge of +1, it has 3 Pt at 2.58 Å, where S had 3 Pt at 2.39 Å, and lies 0.3 Å off the site. At a charge of −1, with two unpaired electrons and 71% of the atoms' spin on two Pt and two S, it has 3 Pt at 2.52 to 2.83 Å, where S had 3 Pt at 2.39 Å, and lies 0.5 Å off the site. At a charge of 0 the defect has the localised electron. 41% of its orbital is on one Pt, with 23% on one S and 8% on one Br nearby. The Pt's 5 bonds to S, of 2.32 to 2.40 Å, change by between −0.03 and +0.17 Å, and its bond to Br, of 2.59 Å, lengthens by 0.29 Å.", "At a charge of 0 the defect can capture a hole from the valence-band top, which frees 1.16 eV. The atoms then move, by 3.0 amu^½ Å in mass-weighted distance, and give 0.39 eV to phonons, so the emission peaks at 0.77 eV. By the forces that set off that motion, the phonons' mean energy is 26 meV, and so the Huang–Rhys factor is 15. That makes the band 0.24 eV wide at half its height in the cold, and 0.35 eV at 300 K. The two states' parabolas cross 0.38 eV up, which is the classical barrier to capture without light. Any error in HSE06's gap passes into these energies. Stiff modes rule the phonons' mean energy, so the Huang–Rhys factor is a lower bound. In our tests in GaN, this method's emission peaks were 0.15 to 0.9 eV too low.", "The spin isn't settled, since with no unpaired electrons the charge of −1 lies only about 0.01 eV higher than with two.", "These numbers aren't settled, and are only for information. Counted from the valence-band top, the runs put the level (0/−1) at 1.68 eV.", "The charge 0 is stable by only 0.26 eV, which is within this method's error, so it may not be stable at all. Each charge's spin was chosen at a k-point that splits degenerate levels, and in PBEsol unless another came close there, so a higher one may be the true one. Only the nearest neighbours are listed, so longer bonds may be left out.", "The remaining notes are on the crystal's structure and ground state.", "The crystal lies 9 meV per atom above another structure of this formula, a measured one (COD 1541044) in space group P-3m1."], "on_the_method": {"known_error": "Twenty donors' levels were 0.15 eV from measured ones on average, but the seven deeper than 0.1 eV were 0.4 off and the worst 1.4; formation energies were 0.5 eV off for Schottky and Frenkel pairs, nearly all in halides, and a like calculation of neutral oxygen vacancies was 0.8 eV off."}}, "run_times": {"this_property": ["Our DFT code, r²SCAN single point, 2 runs (3 atoms): 4 s (196 k-points) and 9 s (784 k-points) on 4 vCPUs.", "Our DFT code, r²SCAN single point with band energies, 2 runs (3 atoms, 196 k-points): 4 s (bands at 31 k-points) and 5 s (bands at 100 k-points) on 4 vCPUs (Intel Xeon).", "Our DFT code, HSE06 single point with band energies, 2 runs (3 atoms, 256 k-points): 11 s (bands at 1 k-point) and 16 s (bands at 4 k-points) on 16 vCPUs.", "Our DFT code, r²SCAN single point with band energies (3 atoms, 320 k-points, bands at 4 k-points): 4 s on 4 vCPUs (AMD EPYC).", "Our DFT code, r²SCAN DFPT Γ-point phonons, permittivity and Born charges with their ground state (3 atoms, 392 k-points, further k-points of its own for the field's response): 26 s on 4 vCPUs (Intel Xeon).", "pydefect, finite-size charge corrections, 29 runs: 2 to 3 s each on 4 vCPUs, summing to 69 s.", "Its runs, timed or not, include those on the perfect crystal, and any on an element, but not those behind its hull of competing phases."]}}